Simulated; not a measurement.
{"step": "Ir(MeCp)* → Ir(cyclo[C(CH2)CHCHCHCH])* + H*", "abbreviations": {"MeCp": "methylcyclopentadienyl, C6H7"}, "face": "Ir(111)", "about": "Part of a network of reactions for the thermal atomic layer deposition of Ir on itself. The slab was cut from the crystal at rev-vdW-DF2's lattice (a = 3.859 Å), and is 11.1 Å thick, with its lowest 67% of atoms held. In rev-vdW-DF2's tests of this slab with Cl, CO and an adatom, a finer k-mesh than the energies' moved an energy of adsorption by up to 0.02 eV (1.0%), a wider cell (where the site was the same) by 0.05 eV (2.3%), and more held layers by 0.06 eV (2.9%), where the percentages are of those energies' mean size.", "method": "Plane-wave PAW DFT in our DFT code. rev-vdW-DF2 made the structures and vibrations, from starts that learned potentials proposed, and r²SCAN+rVV10, optB88-vdW and RPBE are single points on those structures. optB88-vdW is close kin to rev-vdW-DF2, so their agreement shows little, and RPBE has no dispersion, so it binds large fragments too weakly. A star marks what is adsorbed. Each fragment is alone in its cell on a clean face, where a film that grows is crowded and rough. Energies are electronic, with no zero-point energy unless they say so. The slab is Ir96, with its lowest 64 atoms held, in a cell of 1.03 nm² by 30 Å, with a dipole correction. Its k-mesh is 2×2 shifted for structures and 3×3 shifted for energies, which are extrapolated from a Gaussian smearing of 0.2 eV. Each energy had a search for lower electronic states. rev-vdW-DF2's also tested for a magnet, and the other methods have spin only where it found one. Wavenumbers are with the slab held still, so by the reduced mass the stretch of a bond to one of its atoms is too low, by up to about half where that atom is much the lighter. Reactants and products are each at their lowest found, and apart, from runs that aren't among those timed here. Atoms count as bonded within 1.22 times the sum of their covalent radii plus 0.1 Å, and hollows of different stacking aren't told apart.", "search": "The learned potential PET-MAD began 18 scans and 40 guesses with the bonds half made, and refined the lowest, which it also tried at 24 other places. Another learned potential climbed from 32 copies of the lowest tops. DFT tried 3 of the lowest paths, and a lower one may exist. Moves between sites and conformers are taken to be faster than the step. One calculator jumped between all these structures, which is the likely cause of any warning on its trajectory's energy.", "known_errors": ["Against 15 barriers of small molecules on Ru, Rh, Ir and NiAl, derived from measurements (three are those of functionals that match molecular beams, one of them RPBE), the mean absolute error was 0.41 eV (46% of the mean size) in rev-vdW-DF2, 0.50 (55%) in r²SCAN+rVV10, 0.35 (39%) in optB88-vdW and 0.16 (18%) in RPBE. On average rev-vdW-DF2 put the 7 from the gas 0.56 eV (77%) too low, the 5 splittings on the surface 0.29 eV (31%) too low and the 3 recombinations 0.28 eV (22%) too high. In rev-vdW-DF2, 29 differences between them of over 0.2 eV (0.87 on average) were 58% off, and 86% had the right sign. So rev-vdW-DF2 missed our pass mark (0.2 eV and 25%, with differences under 50% off and 85% right in sign). RPBE met it. Trends between faces are barely tested. No measured case had a halogen, a precursor or a large ligand, or was on Mo or a silicide.", "In all 26 whole reactions that were checked against tabulated enthalpies (of metal halides, carbonyls and RuO₄), all four methods put the way from the gaseous precursor to the film too far uphill, by a mean 1.6 to 1.9 eV a molecule (47% to 57% of the mean size). Their spread doesn't show this error, and how it's shared among the steps is unknown.", "A random 162 steps were searched again on PET-MAD alone, about three times as hard and from another seed. In rev-vdW-DF2 its top was over 0.1 eV lower (about 14% of a typical barrier) in 24, and that much higher in 11. Only 10 of the lower ones were converged saddles that lead to the products, and those were at most 0.5 eV lower.", "As a test of the program alone, VASP made r²SCAN+rVV10 single points on the same structures for 1099 steps of smaller fragments without spin. Its barriers differed from our DFT code's by a mean 0.004 eV (0.6% of their mean size), and by at most 0.03."], "outcome": "The top is a saddle that was converged on DFT's forces, with a negative curvature along its mode. DFT relaxations from its two sides gave the structures before and after it. Those could stop at 0.05 eV/Å, so either may be a shelf and no true minimum.", "top_above_the_reactants_eV": {"rev-vdW-DF2": 0.96, "r²SCAN+rVV10": 1.03, "optB88-vdW": 0.98, "RPBE": 1.1, "range": "0.14 eV, 14% of their mean size (0.07 eV without RPBE)"}, "reaction_energy_eV": {"rev-vdW-DF2": 0.12, "r²SCAN+rVV10": 0.01, "optB88-vdW": 0.18, "RPBE": 0.49, "range": "0.48 eV, 240% of their mean size (0.17 eV without RPBE)", "signs": "too near zero to tell"}, "rates": {"about": "By transition-state theory, at kT/h over the highest in free energy of the top and the two sides, with no tunnelling, diffusion or count of equivalent paths. Where two fragments meet, a constant is per site, and is to be multiplied by both coverages. The adsorbate's atoms vibrate harmonically on a rigid slab, with imaginary modes and those under 50 cm⁻¹ raised to that, which understates the entropy of what is loosely bound.", "°C": [200, 300, 400], "forward": {"rev-vdW-DF2_zero_point_change_to_the_top_eV": -0.16, "rev-vdW-DF2_prefactor_over_the_top_at_300_°C_per_s": "1.0e+12", "log10_rate_constant_per_s": {"rev-vdW-DF2": [3.4, 4.9, 6.0], "r²SCAN+rVV10": [2.7, 4.4, 5.5], "optB88-vdW": [3.2, 4.8, 5.9], "RPBE": [1.9, 3.7, 5.0], "range": [1.5, 1.2, 1.0], "range_without_RPBE": [0.7, 0.5, 0.5]}}, "backward": {"rev-vdW-DF2_zero_point_change_to_the_top_eV": -0.04, "rev-vdW-DF2_prefactor_over_the_top_at_300_°C_per_s": "9.8e+12", "log10_rate_constant_per_s": {"rev-vdW-DF2": [4.4, 5.9, 7.0], "r²SCAN+rVV10": [2.5, 4.4, 5.7], "optB88-vdW": [4.9, 6.3, 7.3], "RPBE": [6.9, 8.0, 8.8], "range": [4.4, 3.6, 3.1], "range_without_RPBE": [2.4, 1.9, 1.6]}}}, "in_rev-vdW-DF2": {"apart": {"Ir(MeCp)*": "Ir to 3 Ir", "Ir(cyclo[C(CH2)CHCHCHCH])*": "Ir to 3 Ir; C to 1 Ir", "H*": "H to 1 Ir"}, "along_the_path": {"before": {"eV_against_the_top_on_the_structures_mesh": -0.98, "parting_C2–H3_Å": 1.1, "bonded": "Ir to 3 Ir"}, "top": {"eV_against_the_top_on_the_structures_mesh": 0.0, "parting_C2–H3_Å": 1.94, "bonded": "Ir to 3 Ir; H to 1 Ir"}, "after": {"eV_against_the_top_on_the_structures_mesh": -0.05, "parting_C2–H3_Å": 2.71, "bonded": "Ir to 3 Ir; H to 1 Ir"}}, "at_the_top": {"bonds_to_the_slab_Å": {"Ir1–Ir(s)": [2.5, 2.56, 2.57], "H3–Ir(s)": [1.64]}, "own_bonds_Å": {"Ir1–C6": 2.35, "C2–C6": 1.39, "Ir1–C7": 2.2, "C6–C7": 1.47, "Ir1–C9": 2.22, "C7–C9": 1.43, "Ir1–C11": 2.21, "C9–C11": 1.44, "Ir1–C13": 2.2, "C6–C13": 1.47, "C11–C13": 1.43}, "bader_charge_e": 0.26, "bader_charges_e": {"Ir1": 0.25, "C2": -0.04, "C6": -0.03, "C7": -0.09, "C9": -0.07, "C11": -0.07, "C13": -0.09}, "work_function_eV": {"clean": 5.75, "with_it": 4.4}, "d_band_centre_of_the_bonded_atoms_when_clean_eV": -2.13, "largest_move_of_a_slab_atom_Å": 0.1, "wavenumbers_cm-1": "133i 45 66 69 73 119 146 296 322 349 376 449 543 549 594 637 686 746 792 808 825 862 882 903 936 1018 1036 1039 1214 1269 1286 1350 1379 1409 1473 1721 3068 3134 3137 3145 3155 3163", "structure_Å": "Ir1 0.00 0.00 1.98; C2 2.49 1.44 3.62; H3 2.78 1.61 1.71; H4 2.51 2.53 3.65; H5 3.44 0.91 3.65; C6 1.30 0.75 3.79; C7 -0.06 1.31 3.75; H8 -0.29 2.37 3.68; C9 -1.01 0.25 3.95; H10 -2.08 0.37 4.02; C11 -0.29 -0.99 3.94; H12 -0.73 -1.98 4.02; C13 1.10 -0.70 3.75; H14 1.90 -1.43 3.69; Ir(s) -1.38 -0.77 0.04; Ir(s) 1.49 -0.77 0.05; Ir(s) 0.06 1.70 0.06; Ir(s) 2.82 1.65 0.07"}}, "run_times": ["a search for a fragment's poses with the learned potential PET-MAD (110 atoms): 206 s on 16 vCPUs (AMD EPYC).", "a search for a step's saddles with the learned potential PET-MAD (110 atoms): 653 s on 16 vCPUs (AMD EPYC).", "rev-vdW-DF2 search for a saddle and its ends in our DFT code, with the learned potential PET-MAD choosing the steps (110 atoms): 1,185 s on 16 vCPUs (AMD EPYC).", "rev-vdW-DF2 relaxation of a slab in our DFT code (96 atoms): 58 s on 16 vCPUs (AMD EPYC).", "rev-vdW-DF2 single point on a slab in our DFT code, with a search for lower electronic states, 3 runs (96 to 110 atoms): 37 to 465 s each on 16 vCPUs (AMD EPYC).", "r²SCAN+rVV10 single point on a slab in our DFT code, with a search for lower electronic states, 2 runs (96 to 110 atoms): 243 to 276 s each on 16 vCPUs (AMD EPYC).", "optB88-vdW single point on a slab in our DFT code, with a search for lower electronic states, 2 runs (96 to 110 atoms): 70 to 109 s each on 16 vCPUs (AMD EPYC).", "RPBE single point on a slab in our DFT code, with a search for lower electronic states, 2 runs (96 to 110 atoms): 52 to 84 s each on 16 vCPUs (AMD EPYC).", "searches for saddles and their ends with a learned potential, and not DFT (110 atoms): 27 s on one shared H100.", "rev-vdW-DF2 force constants of an adsorbate by finite differences in our DFT code, 3 runs (110 atoms): 538 to 718 s each on 16 vCPUs (AMD EPYC)."]}